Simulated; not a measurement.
{"formula": "Mg12In6Ga", "space_group": "R-3", "property": "orbital make-up of the electronic states", "method": {"name": "r²SCAN, with Löwdin's projections of the states", "program": "our DFT code", "known_error": "In our tests on 61 crystals, our DFT code and VASP agreed within 0.05 eV on a centre and 1 point on a share nine times in ten, but another choice of orbitals often changes a share by 10 to 60% of itself, and typically moves a centre by 0.1 eV, or by 0.3 for an early metal's d and 0.7 for a metal's p."}, "notes": ["Our DFT code projects the states on free atoms' orbitals, made orthogonal by Löwdin's method, and our own script averages over energy, so counts and shares are approximate.", "A shell's centre is the mean energy of the middle 80% of its filled states, over all its element's atoms, and its marks are the means around their 10% and 90% points. Its count includes its share of the bonds, so a formally empty shell has one too.", "Energies are from the Fermi level, and states are counted down to −17 eV. A shell may have gaps between its marks, so its centre is a mean and needn't be a level. Weight in a distant band can pull a mark far out, and the centre too.", "Densities of states are of both spins, and are converged to about 5%, except beside narrow peaks and in dips. Those at the Fermi level are averaged over about 0.1 eV, so beside a steep edge they take in its tail.", "These states are calculated without spin–orbit coupling, which would split In 5p."], "caution": "Some of these results are doubtful; see the notes after them.", "values": {"filled_shells": {"In 5s": {"electrons_per_atom": 1.5, "centre_eV": -5.46, "lower_mark_eV": -8.4, "upper_mark_eV": -1.3}, "In 5p": {"electrons_per_atom": 3.1, "centre_eV": -2.92, "lower_mark_eV": -6.4, "upper_mark_eV": -0.6}, "Ga 4s": {"electrons_per_atom": 1.5, "centre_eV": -5.54, "lower_mark_eV": -9.2, "upper_mark_eV": -0.9}, "Ga 4p": {"electrons_per_atom": 2.6, "centre_eV": -3.68, "lower_mark_eV": -7.6, "upper_mark_eV": -0.8}}, "states_at_the_fermi_level_per_eV_per_atom": 0.41, "mean_states_per_eV_per_atom_in_ranges_from_the_fermi_level": {"−1.5 to 0 eV": 0.37, "−0.3 to 0 eV": 0.38, "0 to 0.3 eV": 0.41, "0 to 1.5 eV": 0.4}, "shares_at_the_fermi_level_percent": {"In 5p": 41, "In 5s": 9, "Ga 4p": 4, "Ga 4s": 2, "the rest": 43}, "states_at_the_fermi_level_per_eV_per_atom_of_its_element": {"In 5s": 0.12, "In 5p": 0.53, "Ga 4s": 0.16, "Ga 4p": 0.34}}, "structure": {"cell": {"a": 10.776, "c": 12.994}, "sites": [["Mg", "18f", 0.0369, 0.1824, 0.8196], ["Mg", "18f", 0.0608, 0.8483, 0.4115], ["In", "18f", 0.0188, 0.4288, 0.7062], ["Ga", "3a", 0, 0, 0]], "relaxed_in": "r²SCAN", "starting_structure": "a calculated one from the Alexandria database"}, "ground_state": {"method": "r²SCAN", "program": "our DFT code", "energy_above_hull_meV_per_atom": 94, "magnetic_order": "none"}, "notes_on_the_results": {"notes": ["Within 1.5 eV of the Fermi level the density of states, per eV and atom and averaged over about 0.1 eV, is highest (0.47) at the upper end of that range. Within 1.5 eV of the Fermi level it is lowest (0.32) at −0.35 eV.", "The rest of the states lies in shells that aren't named, such as most elements' outer s, or in no orbital, as between the atoms. At the Fermi level it is so large that the named shells are a poor description. Most metals' empty p shells aren't projected on, so their neighbours' counts and shares take in part of that weight."]}, "run_times": {"this_property": ["Our DFT code, r²SCAN single point with density of states (19 atoms, 5×5×5 k-mesh, 9×9×9 k-mesh for the density of states): 57 s on 16 vCPUs (Intel Xeon)."]}}